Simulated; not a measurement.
{"formula": "KTl2TaSe4", "space_group": "I-42m", "property": "lattice thermal conductivity", "of": {"temperature_K": 300}, "method": {"name": "harmonic phonons by finite displacements in r²SCAN+rVV10", "program": "Our DFT code for the forces and phonopy 4.13 for the interpolation, with our own scripts for the force constants and sums", "known_error": "In our tests of r²SCAN, 11 of 136 crystals with a measured structure had an imaginary mode, and in 7 crystals whose lowest mode was at 20i to 73i cm⁻¹, VASP's lay within 9 cm⁻¹ of it."}, "notes": ["Wavevectors q are in the reciprocal axes of the conventional cell.", "The vibrations are calculated without spin–orbit coupling, which can shift them with such heavy atoms.", "The remaining notes are on the crystal's structure and ground state.", "The gap in r²SCAN+rVV10 is typically 20 to 30% too narrow, by our tests.", "With spin–orbit coupling a gap in r²SCAN+rVV10 is usually too narrow, so it needn't be nearer the real one than the gap without."], "values": {"conductivity_W_per_m_K": null}, "structure": {"cell": {"a": 7.874, "c": 7.923}, "sites": [["K", "2a", 0, 0, 0], ["Tl", "4c", 0, 0.5, 0], ["Ta", "2b", 0, 0, 0.5], ["Se", "8i", 0.1792, 0.1792, 0.331]], "relaxed_in": "r²SCAN+rVV10", "starting_structure": "a calculated one from the Open Quantum Materials Database"}, "ground_state": {"method": "r²SCAN+rVV10", "program": "our DFT code", "energy_above_hull_meV_per_atom": 0, "magnetic_order": "none"}, "notes_on_the_results": {"notes": ["No conductivity was calculated, since the Boltzmann equation needs every phonon to be real.", "There are imaginary modes at 1 of the 4 wavevectors that were calculated. The lowest calculated mode is 13i cm⁻¹ at the zone-boundary point q = (0, 0, 1). It has 62% of its kinetic energy on Tl, 22% on Se and 16% on K, and moves the atoms mostly perpendicular to c. K moves furthest. So the crystal would probably distort at 0 K, unless zero-point motion prevents it. Heat can make such a structure stable, which harmonic phonons can't show."]}, "run_times": {"this_property": ["Our DFT code, r²SCAN+rVV10 single point (8 atoms, 128 k-points): 36 s on 4 vCPUs (Intel Xeon).", "Our DFT code, r²SCAN+rVV10 single point, 35 runs: from 8 s (8 atoms, 128 k-points) to 47 s (16 atoms, 64 k-points) on 16 vCPUs, summing to 14 min.", "Our DFT code, r²SCAN DFPT permittivity and Born charges with their ground state (8 atoms, 4×4×4 k-mesh, further k-points of its own for the field's response): 22 s on 4 vCPUs (AMD EPYC).", "phonopy, phonon spectrum and thermal properties from given force constants (8 atoms): 2 s on 4 vCPUs (AMD EPYC).", "phonopy, phonon density of states from given force constants (8 atoms): 2 s on 4 vCPUs (AMD EPYC).", "Together these used 3.8 vCPU-hours."]}}